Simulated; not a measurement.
{"formula": "Ag2InGaSe4", "space_group": "I-4", "property": "point defect", "of": {"defect": "Se vacancy"}, "method": {"name": "DD-RSH-CAM supercell at one k-point, with the atoms held where r²SCAN+rVV10 left them after a search in PBEsol, and corrected for its size", "program": "VASP 6.6.1, with our DFT code for the band gap and the permittivities, and pydefect 0.10.1 for the correction", "known_error": "Seven anion vacancies' levels were 0.2 eV from measured ones on average."}, "notes": ["Charges from +2 to −2 were calculated, in a supercell of 48 atoms whose images lie 11.1 Å apart. There, at one mean-value k-point, away from Γ, VASP relaxed 13 defect structures with PBEsol, and then, with r²SCAN+rVV10, the best at each charge that the defect held. A relaxation stops, often at its first step in the second functional, once it is predicted to gain under 4 meV more in the first or 8 meV in the second, and that gain is counted. One that runs out of steps may have up to 50 meV left. The size correction (after Kumagai and Oba) uses a static permittivity of 10.7 to 11.0 by axis.", "Only the nearest neighbours are listed, so longer bonds may be left out.", "The remaining notes are on the crystal's structure and ground state.", "r²SCAN+rVV10 puts Cu's and Ag's filled d levels too high, so such a compound's gap is typically 0.6 to 1.1 eV too narrow, and can close."], "caution": "Some of these results are doubtful; see the notes after them.", "values": {"host_band_gap_eV": 1.6, "stable_charges": [2, 0, -1], "transition_levels": [{"charges": "+2/0", "above_valence_band_eV": 0.76, "below_conduction_band_eV": 0.84}, {"charges": "0/-1", "above_valence_band_eV": 1.54, "below_conduction_band_eV": 0.06}]}, "structure": {"cell": {"a": 6.048, "c": 11.377}, "sites": [["Ag", "2a", 0, 0, 0], ["Ag", "2c", 0, 0.5, 0.25], ["In", "2b", 0, 0, 0.5], ["Ga", "2d", 0, 0.5, 0.75], ["Se", "8g", 0.2316, 0.2643, 0.6312]], "relaxed_in": "r²SCAN+rVV10", "starting_structure": "a calculated one from the Materials Project"}, "ground_state": {"method": "r²SCAN+rVV10", "program": "our DFT code", "energy_above_hull_meV_per_atom": 1, "magnetic_order": "none"}, "notes_on_the_results": {"notes": ["VASP then ran DD-RSH-CAM on five of the defect's structures and on the perfect cell, with the atoms held. Those are the states that were stable in r²SCAN or might become so, and the hybrid hasn't tested any other charge. The valence-band top is the perfect cell's highest level, moved by r²SCAN's step from its k-point to the true top, and the gap of 1.6 eV is DD-RSH-CAM's by our DFT code. DD-RSH-CAM's share of exact exchange falls from 100% at short range to 12% at long range, which is the inverse of the crystal's electronic permittivity, and is half way between at 0.4 Å.", "As the Fermi level rises through the gap, the defect's charge goes from +2 to 0, then −1. (+2/0) lies 0.76 eV above the valence-band top and 0.84 eV below the conduction-band bottom. It takes more than one electron at once (negative U), and there the charge +1 lies 0.79 eV higher by a hydrogen-like estimate. (0/−1) lies 1.54 eV above the valence-band top and 0.06 eV below the conduction-band bottom.", "Counting from the valence-band top, the study from r²SCAN+rVV10's energies, in HSE06's gap of 1.2 eV, has (+2/0) at 0.26 eV; (0/−1) at 1.12 eV. That puts (+2/0) 0.93 eV and (0/−1) 0.06 eV below HSE06's conduction-band bottom.", "At a charge of +2, one In atom nearby moves 1.0 Å away from the site, and then has 3 Se at 2.53 to 2.56 Å. At a charge of 0, one Ag atom nearby moves 1.1 Å towards the site, and then has 1 Ag at 2.77 Å, 3 Se at 2.86 to 3.00 Å, 1 In at 2.89 Å and 1 Ga at 2.95 Å, while one other Ag atom moves 0.8 Å towards the site. At a charge of −1, with one unpaired electron and 61% of the atoms' spin on one In, one Ga and two Se, one Ag atom nearby moves 1.2 Å towards the site, and then has 1 Ag at 2.73 Å, 2 Se at 2.80 to 2.86 Å, 1 Ga at 2.83 Å and 1 In at 2.92 Å, while one other Ag atom moves 1.1 Å towards the site.", "The level (0/−1) lies so near the conduction-band bottom that the charge −1 may not be stable."]}, "run_times": {"this_property": ["Our DFT code, r²SCAN DFPT permittivity and Born charges with their ground state (8 atoms, 200 k-points, further k-points of its own for the field's response): 78 s on 16 vCPUs (AMD EPYC).", "Our DFT code, RPA@r²SCAN dielectric matrix at one q-point with its ground state (8 atoms, 4 k-points, 868 empty bands, 150 eV screening cutoff): 17 s on 16 vCPUs (AMD EPYC).", "Our DFT code, DD-RSH-CAM single point (8 atoms, 75 k-points): 38 s on 16 vCPUs (AMD EPYC).", "Our DFT code, r²SCAN single point, 2 runs (8 atoms): 7 s (4×4×4 k-mesh) and 19 s (200 k-points) on 4 vCPUs (AMD EPYC).", "Our DFT code, r²SCAN single point with band energies, 2 runs (8 atoms, 5×5×5 k-mesh): 12 s (bands at 3 k-points) and 23 s (bands at 97 k-points) on 4 vCPUs (AMD EPYC).", "Our DFT code, HSE06 single point (8 atoms, 75 k-points): 30 s on 16 vCPUs (AMD EPYC).", "Our DFT code, r²SCAN single point with band energies (8 atoms, 5×5×5 k-mesh, bands at 4 k-points): 10 s on 4 vCPUs (AMD EPYC).", "Our DFT code, r²SCAN DFPT Γ-point phonons, permittivity and Born charges with their ground state (8 atoms, 200 k-points, further k-points of its own for the field's response): 5.1 min on 4 vCPUs (Intel Xeon 6975P-C).", "pydefect, finite-size charge corrections, 19 runs: 1 to 5 s each on 4 vCPUs, summing to 48 s.", "Its runs, timed or not, include those on the perfect crystal, and the semilocal search for the defect's structures."]}}